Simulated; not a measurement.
{"material": "amorphous C₅₃H₄₇ at 1.506 g/cm³", "nominal_atomic_percent": {"C": 53.0, "H": 47.0}, "how_its_cells_were_made": "Learned potentials (NEPs) cooled 6 melts of about 149 atoms (starting temperature 3900 to 4000 K) at 8.4 to 35 K/ps, at the stated density. Of several coolings of each, the amorphous one of lowest energy was annealed by the learned potential PET-MAD. The amorphous ones were 5 from NEP89. VASP, in r²SCAN+rVV10 without spin, then relaxed each glass's atoms at 0 K. Springs hindered gas molecules from forming while it was hot. The density is an input. So fast a quench leaves far more dangling bonds than a real film has, and the composition may really crystallise or unmix.", "remarks": ["Some of these results are doubtful; see the notes after them."], "cell": "Number 1 of 3. One cell's values scatter about the glass's.", "atoms_in_the_cell": {"C": 79, "H": 70}, "structure": {"method": "A learned potential's quench, last relaxed in r²SCAN+rVV10 by our DFT code.", "cubic_cell_side_angstrom": 10.397, "positions_angstrom": {"C": [[7.31, 3.26, 5.64], [2.9, 5.26, 8.56], [0.81, 2.31, 10.1], [6.26, 3.6, 6.53], [2.38, 1.64, 8.43], [9.9, 0.63, 2.44], [10.35, 0.7, 5.49], [9.36, 3.96, 4.28], [3.95, 8.52, 5.65], [6.46, 2.1, 0.82], [6.37, 4.82, 7.25], [5.47, 2.96, 0.48], [5.82, 7.8, 7.81], [3.24, 0.65, 9.16], [2.71, 4.13, 1.75], [8.69, 5.07, 6.36], [1.75, 8.9, 1.19], [2.95, 6.43, 9.23], [4.29, 8.82, 9.42], [2.26, 8.13, 2.32], [8.45, 4.05, 5.48], [0.69, 9.07, 9.31], [5.07, 2.86, 6.63], [5.19, 6.75, 8.34], [7.51, 4.14, 0.52], [3.97, 9.92, 3.34], [8.58, 4.98, 0.2], [8.51, 7.45, 0.99], [7.72, 2.79, 0.82], [9.69, 5.34, 3.8], [6.87, 0.23, 5.38], [9.86, 5.96, 6.14], [5.01, 9.32, 5.39], [3.93, 0.51, 2.22], [3.2, 7.97, 4.56], [6.04, 4.34, 0.32], [0.99, 8.39, 0.2], [5.38, 9.05, 8.33], [7.74, 5.35, 7.45], [2.97, 2.27, 3.87], [3.35, 2.81, 1.57], [1.41, 9.85, 6.99], [2.06, 6.76, 2.35], [6.51, 5.83, 3.27], [9.17, 0.75, 1.11], [5.65, 4.6, 3.51], [5.69, 7.06, 3.08], [2.73, 2.63, 7.6], [3.09, 8.67, 3.39], [4.22, 7.2, 9.4], [5.98, 10.03, 6.21], [5.36, 9.52, 3.92], [6.07, 8.22, 3.61], [2.63, 6.58, 4.75], [8.86, 1.69, 8.19], [8.97, 2.19, 0.77], [4.7, 9.24, 0.48], [2.55, 4.57, 3.18], [0.12, 0.29, 6.94], [6.43, 0.24, 3.96], [4.02, 4.66, 7.87], [0.95, 1.78, 8.87], [2.64, 3.56, 4.16], [3.99, 3.34, 7.35], [9.86, 6.33, 4.68], [1.88, 9.12, 8.28], [2.4, 5.92, 3.43], [5.23, 5.4, 7.81], [4.04, 2.57, 0.26], [5.73, 10.17, 7.65], [9.82, 4.34, 0.04], [4.24, 0.19, 0.91], [8.4, 6.43, 10.25], [3.4, 1.85, 2.54], [10.33, 1.59, 7.79], [3.94, 1.13, 10.28], [9.93, 7.78, 4.35], [3.11, 9.68, 8.93], [10.0, 2.96, 0.24]], "H": [[8.21, 0.24, 1.18], [7.15, 5.63, 2.4], [5.79, 9.2, 0.53], [1.97, 4.7, 8.6], [1.88, 3.23, 7.27], [7.65, 7.43, 1.65], [1.73, 4.12, 1.24], [10.29, 3.42, 4.53], [3.28, 4.88, 1.19], [0.25, 4.92, 10.01], [8.89, 3.38, 3.48], [9.71, 7.97, 3.3], [2.45, 3.82, 5.2], [8.59, 8.45, 0.56], [6.52, 7.76, 6.98], [3.71, 8.19, 6.65], [5.98, 1.21, 3.69], [7.23, 0.07, 3.23], [9.68, 5.53, 2.73], [3.58, 0.09, 4.19], [0.84, 1.24, 5.14], [2.25, 0.03, 6.58], [0.11, 2.42, 7.09], [0.39, 5.43, 6.4], [2.97, 1.57, 4.7], [3.6, 3.21, 9.89], [6.36, 1.04, 0.94], [3.35, 6.0, 5.35], [10.06, 9.98, 2.7], [1.61, 6.29, 1.48], [0.51, 8.22, 4.57], [9.82, 6.84, 6.78], [1.72, 6.63, 5.36], [7.03, 8.21, 4.13], [4.6, 6.9, 10.39], [5.15, 4.64, 4.47], [7.77, 6.4, 7.71], [5.86, 4.69, 9.7], [5.57, 5.09, 0.97], [8.24, 1.54, 7.31], [2.09, 6.74, 9.8], [8.59, 2.66, 8.6], [0.61, 7.38, 0.29], [9.74, 0.25, 0.34], [9.41, 7.28, 1.58], [9.31, 1.1, 3.23], [4.88, 4.51, 2.75], [7.77, 0.71, 5.72], [8.13, 4.83, 8.35], [9.5, 1.37, 5.36], [7.13, 2.46, 4.94], [2.09, 8.08, 8.0], [6.24, 3.69, 3.46], [1.7, 2.32, 0.32], [9.69, 10.03, 7.21], [5.53, 0.77, 8.02], [4.99, 1.91, 6.12], [7.2, 5.98, 4.1], [10.21, 10.24, 4.84], [7.42, 6.57, 9.78], [8.59, 0.92, 8.91], [1.24, 9.07, 6.25], [4.75, 6.94, 2.55], [10.24, 8.58, 8.81], [4.34, 8.48, 1.18], [9.19, 8.33, 4.95], [0.42, 10.1, 9.48], [2.03, 9.94, 1.12], [9.14, 6.68, 9.49], [0.47, 1.13, 2.41]]}}, "density": {"method": "It's an input.", "g_per_cm3": 1.51}, "pressure": {"method": "The static pressure at that density, in r²SCAN+rVV10 by our DFT code.", "known_error": "It was within 1.5 GPa of VASP's in 19 films. It depends on the quench, and isn't a prediction of a deposited film's stress.", "gpa": 2.5}, "thermal_conductivity": {"method": "Calculated by the harmonic theory of Allen and Feldman, in r²SCAN+rVV10 without spin, by our plane-wave PAW DFT code. That relaxed the cell's atoms again at its volume, to 0.003 eV/Å, and found its force constants by perturbation theory, at 500 eV and the k-point (¼, ¼, ¼). They were interpolated to 4×4×4 wavevectors. The long-ranged forces of the Born charges are left out in this cell, where the filled and empty levels at that k-point, which may be a defect's, lie within 0.5 eV, and the levels there are smeared by 0.05 eV. A mode's diffusivity sums its couplings to the others by the heat flux, and we gave that sum's delta function a Gaussian's standard deviation of 2.4 meV, which is four spacings of the lower half of the modes. The modes have Bose–Einstein statistics, and the structure is frozen at every temperature. Anharmonicity, the long free paths of sound waves, any electrons' heat and a film's interfaces are left out.", "known_error": "It failed its check, and can read far too low. For 17 films of silicon nitride, silicon and carbon at room temperature, it gave a median 0.7 of the measured value, and 0.4 to 1.0 for eight in ten. It told them apart no better than one constant does. Hydrogenated silicon came out at a third of the measured value, and a bulk diamond-like carbon at under a tenth. Three carbon films read 0.8 to 1.5 at room temperature, and 0.4 to 0.9 at 100 K.", "at_300_k_w_per_m_k": 0.58, "along_x_y_and_z_at_300_k_w_per_m_k": [0.457, 0.798, 0.486], "by_temperature_w_per_m_k": {"100 K": 0.272, "150 K": 0.377, "200 K": 0.46, "250 K": 0.526, "300 K": 0.58, "400 K": 0.661, "500 K": 0.717, "600 K": 0.756}}, "notes_on_the_results": {"remarks": ["1 of the 6 melts ended with crystallites or stacked layers, and is left out.", "At this density 2 of the 6 melts ended with a large hole, or with no network that runs through the cell in all three directions, and are left out.", "The cells together hold free molecules, which a real film might lose: 1 CH4."]}, "run_times": ["r²SCAN+rVV10 relaxation, perturbation theory and Allen–Feldman sums in our DFT code (149 atoms): 713 s on 16 vCPUs (AMD EPYC)."]}